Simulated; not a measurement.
{"formula": "Hf2ZnGe", "space_group": "P2_1/m", "property": "plasma frequency and Fermi velocity", "method": {"name": "r²SCAN", "program": "The DFT code and BoltzTraP2 26.3.1", "known_error": "In our tests on 28 metals, its plasma frequencies missed the measured ones by 13% in the median and were mostly too high, most of all in the magnets Fe and FeSn, at 1.7 and 2.6 times the measured."}, "notes": ["BoltzTraP2 interpolated the bands from 392 irreducible k-points. The sums over the Fermi surface are at 300 K, without spin–orbit coupling. The plasma frequency is Drude's, unscreened. All electrons are taken to have one mean free path λ, which isn't calculated. Correlations that make electrons heavier are left out."], "values": {"plasma_frequency_eV": 4.12, "rms_fermi_velocity_1e5_m_per_s": 4.94, "resistivity_times_mean_free_path_1e-16_ohm_m2": 14.8, "lowest_plasma_frequency_eV": 2.63, "highest_plasma_frequency_eV": 5.67, "resistivity_times_mean_free_path_along_best_axis_1e-16_ohm_m2": 7.61, "resistivity_times_mean_free_path_along_worst_axis_1e-16_ohm_m2": 38.0}, "structure": {"cell": {"a": 5.364, "b": 3.745, "c": 7.674, "beta": 109.94}, "sites": [["Hf", "2e", 0.2162, 0.25, 0.4268], ["Hf", "2e", 0.7185, 0.25, 0.9287], ["Zn", "2e", 0.6259, 0.25, 0.291], ["Ge", "2e", 0.1317, 0.25, 0.7913]], "relaxed_in": "r²SCAN", "starting_structure": "a calculated one from the Alexandria database"}, "ground_state": {"method": "r²SCAN", "program": "dft", "energy_above_hull_meV_per_atom": 30, "magnetic_order": "none"}, "notes_on_the_results": {"notes": ["The plasma frequency is 5.67 eV along b, 3.45 at 3° from a and 2.63 at 3° from the normal to the ab plane, with a root mean square of 4.12. On their own k-mesh, these sums have 0.48 states per eV and atom at the Fermi level.", "The resistivity times λ is 7.61 × 10⁻¹⁶ Ω m² along b, 22.3 at 5° from a and 38.0 at 5° from the normal to the ab plane, with a harmonic mean of 14.8."]}, "run_times": {"this_property": ["r²SCAN single point with band energies, 3 runs (8 atoms, 320 k-points): from 13 s (bands at 160 k-points) to 19 s (bands at 320 k-points) on 16 vCPUs (AMD EPYC), summing to 50 s.", "BoltzTraP2, band interpolation and Boltzmann transport, 2 runs (8 atoms, 5 bands): 4 s (160 irreducible k-points) and 4 s (392 irreducible k-points) on 4 vCPUs (AMD EPYC).", "Together these used 14 vCPU-minutes."]}}